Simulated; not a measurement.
{"fragment": "CH3O", "formula": "CH3O", "covered_by": "PF3*, 3 in the cell, or 2.9 a nm²", "face": "Ir(111)", "about": "Part of a network of reactions for the thermal atomic layer deposition of Ir on itself. The slab was cut from the crystal at rev-vdW-DF2's lattice (a = 3.859 Å), and is 11.1 Å thick, with its lowest 67% of atoms held. In rev-vdW-DF2's tests of this slab with Cl, CO and an adatom, a finer k-mesh than the energies' moved an energy of adsorption by up to 0.02 eV (1.0%), a wider cell (where the site was the same) by 0.05 eV (2.3%), and more held layers by 0.06 eV (2.9%), where the percentages are of those energies' mean size.", "method": "Plane-wave PAW DFT in our DFT code. rev-vdW-DF2 made the structures and vibrations, from starts that learned potentials proposed, and r²SCAN+rVV10, optB88-vdW and RPBE are single points on those structures. optB88-vdW is close kin to rev-vdW-DF2, so their agreement shows little. RPBE has no dispersion, so it binds large fragments too weakly, to the slab and to each other. A star marks what is adsorbed. Energies are electronic, with no zero-point energy unless they say so. PET-MAD ran with D3 dispersion. The slab is Ir96, with its lowest 64 atoms held, in a cell of 1.03 nm² by 27.5 Å, with a dipole correction. Its k-mesh is 2×2 shifted for structures and 3×3 shifted for energies, which are extrapolated from a Gaussian smearing of 0.2 eV. Each energy had a search for lower electronic states. rev-vdW-DF2's also tested for a magnet, and the other methods have spin only where it found one. In a bond or a structure the slab's atoms are marked (s) and the layer's (l), and z is from the slab's highest atom under the layer alone. Atoms count as bonded within 1.22 times the sum of their covalent radii plus 0.1 Å, and hollows of different stacking aren't told apart. Wavenumbers are with the slab held still, so by the reduced mass the stretch of a bond to one of its atoms is too low, by up to about half where that atom is much the lighter. The layer is held still too, so the stretch of a heavy atom's bond to one of its light atoms can be several times too low. The layer's copies are spectators, and whatever the equation names is added to them. Every structure has that same count, which stay whole on the slab but are arranged anew, and its energy is taken against the layer alone, as its own search arranged it, which needn't be the lowest way. What is added can squeeze the spectators into the rest of a small cell, which can cost more than on a wide face at this coverage. Only a metal atom that is added, bare or in a complex, may bond to spectators, and not if one of its ligands is their like. Any other bond to one counts as another species, and so as another step. Whether such a layer would form, or last at a process's temperature, isn't tested here.", "the_layer_alone_in_rev-vdW-DF2": {"copies_by_their_bonds": {"P to 1 Ir": 3}}, "known_errors": ["Against 9 binding energies of H, O and small molecules on Ru, Rh and Ir, derived from measurements, the mean absolute error was 0.33 eV (29% of the mean size) in rev-vdW-DF2, 0.49 (43%) in r²SCAN+rVV10, 0.33 (29%) in optB88-vdW and 0.29 (25%) in RPBE. In rev-vdW-DF2, all of them were too strong. RPBE's error is mostly that of NH₃ and two alkanes, which it binds too weakly or not at all. In rev-vdW-DF2, 7 differences between them of over 0.2 eV (0.61 on average) were 25% off, and 100% had the right sign. So rev-vdW-DF2 missed our pass mark (0.2 eV and 25%, with differences under 50% off and 85% right in sign). Trends between faces are barely tested. No measured case had a halogen, a precursor or a large ligand, or was on Mo or a compound.", "That check is of clean faces. Among spectators only two values were checked, water's binding among O on Ru and CO's barrier to burning among O on Rh (with 0.44 of a layer, against the measured 0.5), and the mean absolute error was 0.18 eV (20% of the mean size) in rev-vdW-DF2, 0.33 (37%) in r²SCAN+rVV10, 0.18 (21%) in optB88-vdW and 0.27 (30%) in RPBE. These are too few for a pass.", "A lower arrangement may exist. A fragment that is no step's reactant has seldom had such a start.", "Of 161 random states and tops on covered faces, a search twice as long from another seed found one lower by over 0.1 eV for 29 (18%), by 1.12 eV at most, and only a higher one for 25. It found one for 1 of the 2 that had none.", "In 14 random cases with no spin in the narrower cells, VASP's r²SCAN+rVV10 gave the saddles' heights over their two ends within 0.008 eV of this program's on average (1.0% of their mean size), and 0.04 eV at worst."], "search": "The learned potential PET-MAD relaxed 72 starts, and then 32 changes to the lowest. Some were set aside, as it broke up (1 start). Another learned potential relaxed the lowest again. DFT relaxed 5 of the proposed structures.", "reaction": "CH4(g) + H2O(g) → CH3O* + 1.5 H2(g)", "its_energy_eV": {"covered": {"rev-vdW-DF2": 1.11, "r²SCAN+rVV10": 1.11, "optB88-vdW": 1.01, "RPBE": 2.03, "range": "1.02 eV, 78% of their mean size (0.10 eV without RPBE)", "signs": "agree"}, "clean": {"rev-vdW-DF2": 1.13, "r²SCAN+rVV10": 1.09, "optB88-vdW": 1.07, "RPBE": 1.99}}, "rise_from_the_clean_face_eV": {"rev-vdW-DF2": -0.01, "r²SCAN+rVV10": 0.02, "optB88-vdW": -0.06, "RPBE": 0.05, "range": "0.11 eV, of values near zero (0.08 eV without RPBE)", "signs": "differ, but only by RPBE's"}, "in_rev-vdW-DF2": {"bonded": "O to 2 Ir", "bonded_on_the_clean_face": "O to 3 Ir", "bonds_to_the_slab_Å": {"O5–Ir(s)": [2.15, 2.17]}, "own_bonds_Å": {"C1–H2": 1.1, "C1–H3": 1.1, "C1–H4": 1.11, "C1–O5": 1.44}, "bader_charge_e": -0.38, "bader_charges_e": {"C1": 0.45, "H2": 0.04, "H3": 0.05, "H4": 0.02, "O5": -0.94}, "work_function_eV": {"the_layer_alone": 5.55, "with_it": 5.23}, "wavenumbers_cm-1": "104 126 175 257 306 358 940 1094 1118 1391 1399 1411 2829 2968 3019", "to_the_nearest_spectators_Å": ["H3–F(l) 2.51", "O5–P(l) 3.57", "H2–F(l) 3.63"], "structure_Å": "C1 0.00 0.00 2.58; H2 0.92 -0.17 3.16; H3 -0.89 -0.18 3.20; H4 -0.01 1.05 2.21; O5 -0.02 -0.94 1.49; Ir(s) -1.38 -0.71 -0.18; Ir(s) 1.31 -0.71 -0.18; F(l) -2.74 -1.86 2.97; P(l) 2.71 -3.14 2.14; F(l) 4.04 1.68 2.91"}, "run_times": ["a search for a fragment's layers with the learned potential PET-MAD (128 atoms): 2,328 s on 16 vCPUs (AMD EPYC).", "anneals by molecular dynamics, and relaxations with a learned potential, and not DFT (108 atoms): 124 s on one shared H100.", "relaxations with a learned potential, and not DFT, 2 runs (108 to 113 atoms): 1 to 2 s each on one shared H100.", "rev-vdW-DF2 relaxation of a slab in our DFT code, 10 runs (108 to 113 atoms): 72 to 444 s each on 16 vCPUs (AMD EPYC).", "rev-vdW-DF2 single point on a slab in our DFT code, with a search for lower electronic states, 4 runs (108 to 113 atoms): 36 to 633 s each on 16 vCPUs (AMD EPYC).", "a search for a fragment's poses with the learned potential PET-MAD (101 atoms): 302 s on 16 vCPUs (AMD EPYC).", "a search for a fragment's poses among spectators with the learned potential PET-MAD (113 atoms): 381 s on 16 vCPUs (AMD EPYC).", "r²SCAN+rVV10 single point on a slab in our DFT code, with a search for lower electronic states, 2 runs (108 to 113 atoms): 253 to 289 s each on 16 vCPUs (AMD EPYC).", "optB88-vdW single point on a slab in our DFT code, with a search for lower electronic states, 2 runs (108 to 113 atoms): 64 to 81 s each on 16 vCPUs (AMD EPYC).", "RPBE single point on a slab in our DFT code, with a search for lower electronic states, 2 runs (108 to 113 atoms): 71 to 75 s each on 16 vCPUs (AMD EPYC).", "rev-vdW-DF2 force constants of an adsorbate by finite differences in our DFT code (113 atoms): 1,373 s on 16 vCPUs (Intel Xeon)."]}